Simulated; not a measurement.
{"title": "The residual resistivity of Ru2Al3 (Os2Al3 type) with a long-range order of 0.90", "composition, at.%": {"Al": 60.0, "Ru": 40.0}, "the perfect crystal": "Ru2Al3 (Os2Al3 type), I4/mmm (139)", "series": ["The residual resistivity of Ru2Al3 (Os2Al3 type) as it loses its order", "The residual resistivity of aluminides with a long-range order of about 0.9"], "method": "The Kubo–Greenwood formula, summed by our own script on the levels and velocities of plane-wave PAW DFT in VASP 6.6.1, in PBEsol, r²SCAN and LDA, all on structures that PBEsol relaxed at 400 eV on 2×2×2 k-points. Each method has one self-consistent run on each cell, on 8 other inequivalent k-points, at 400 eV, with a Gaussian smearing of 0.1 eV and the PBE PAW datasets Al and Ru. The moments are collinear and began parallel, but were free to turn over, and no other magnetic order was tried. Each spin's resistivity is fitted alone, and the two are combined in parallel, as if no spin flipped. PBEsol comes first, since r²SCAN tends to overestimate metals' moments. Since weak moments are easily lost, each run's charge first settled without spin, and moments of 1.2 μB on each Ru then had 20 steps of plain mixing, before Pulay's. The atoms' relaxation had no spin. The perfect crystal was run without spin. A periodic cell conducts perfectly by itself, so each one's conductivity, as a mean over directions, was summed with an added scattering rate η of 0.1 to 0.5 eV (a Lorentzian's half width), and fitted to 1/(ρ + aη) + cη. The result is the cells' mean ρ, and the extrapolation is our own. The atoms are at rest, so it leaves out phonons, as well as grain boundaries, surfaces, spin–orbit coupling and localisation beyond the cell.", "structures found by": "Three supercells of different shapes each had 120 Al and 80 Ru sites. In each, 5 random atoms of each element swapped places. The long-range order is 1 less the shares of each element's sites that hold the other, so that 0 is random. Each cell was shaken and relaxed on the learned potential PET-MAD, and PBEsol then relaxed its atoms and its cell. The disorder is frozen in, and wasn't annealed. We didn't calculate whether the crystal would hold so much, or would hold it in this form, so a real film may instead have other defects, clusters or a second phase.", "our tests": "We compared about 680 of our results with about 3 defects for each 100 sites, in PBEsol, with the dilute limit by another method and program, which they needn't match exactly. In hosts with ample carriers, about 530 defects with no spin gave a median of 0.99 times that limit, with four fifths between 0.78 and 1.22 times, and all between 0.3 and 2.5. Another 70 weak scatterers, whose limit is under 5 µΩ·cm, gave 0.8 to 2.3 times, and 34 that were run with spin 0.2 to 1.9. In semimetals and other hosts with few carriers, 46 gave 0.1 to 3.3 times. That leaves out the cases that we call unresolved and ten whose guests lay in another place, and no larger amount was compared. The functionals share these errors, so their spread is no bound on them.", "lab check": "This method narrowly passed its lab check on crystals. r²SCAN (or PBEsol, for three with moments) was off by a factor of 1.32 on average, where our limit for passing is 1.35, against the measured residual resistivities of 21 crystals with 2 to 26% of vacancies or solutes. It gave 0.6 to 1.3 times the measured value, but 3.5 times for one nitride whose perfect crystal is unstable. It put in the right order all ten pairs that differ only in amount, and whose measured values differ by over 20%. None had interstitials or exchanged atoms, and none was of NiAl, TiN, Ru, Mo, Rh or Ir.", "doubts": ["Its moments began parallel, and its electrons' spins never flip. Unaligned moments or spin–orbit coupling could raise the value. r²SCAN tends to overestimate metals' moments."], "results": {"PBEsol": {"the residual resistivity, in µΩ·cm": 205, "the same from each cell alone, µΩ·cm": [228, 184, 202], "the same from η of 0.2 to 0.6 eV, µΩ·cm": 212, "the same for each spin alone, along the starting moments and against them, as a mean over the cells with spin, µΩ·cm": [400, 420], "the same for the perfect crystal, which should give zero, µΩ·cm": 1.5, "states at the Fermi level, per eV and atom": 0.34, "the perfect crystal's states there": 0.26, "energy over the perfect crystal, eV per atom": 0.082, "mean and largest size of an atom's moment, μB": [0.01, 1.15], "each cell's net moment and the sum of its atoms' moments' sizes, μB": [[2.9, 2.9], [1.5, 1.6], [1.3, 1.4]]}, "r²SCAN": {"the residual resistivity, in µΩ·cm": 215, "the same from each cell alone, µΩ·cm": [237, 198, 209], "the same from η of 0.2 to 0.6 eV, µΩ·cm": 223, "the same for each spin alone, along the starting moments and against them, as a mean over the cells with spin, µΩ·cm": [430, 430], "the same for the perfect crystal, which should give zero, µΩ·cm": 1.3, "states at the Fermi level, per eV and atom": 0.29, "the perfect crystal's states there": 0.24, "energy over the perfect crystal, eV per atom": 0.088, "mean and largest size of an atom's moment, μB": [0.02, 1.58], "each cell's net moment and the sum of its atoms' moments' sizes, μB": [[4.5, 4.5], [2.5, 4.7], [1.9, 2.3]]}, "LDA": {"the residual resistivity, in µΩ·cm": 203, "the same from each cell alone, µΩ·cm": [226, 181, 201], "the same from η of 0.2 to 0.6 eV, µΩ·cm": 210, "the same for each spin alone, along the starting moments and against them, as a mean over the cells with spin, µΩ·cm": [400, 410], "the same for the perfect crystal, which should give zero, µΩ·cm": 1.5, "states at the Fermi level, per eV and atom": 0.35, "the perfect crystal's states there": 0.26, "energy over the perfect crystal, eV per atom": 0.085, "mean and largest size of an atom's moment, μB": [0.01, 0.98], "each cell's net moment and the sum of its atoms' moments' sizes, μB": [[2.2, 2.2], [1.3, 1.4], [1.1, 1.2]]}}, "the methods' range, as % of their mean": 6, "each element's rough share of the states at the Fermi level within the atoms' spheres, in PBEsol, %": {"Al": 8, "Ru": 92}, "the relaxed cells, in PBEsol": {"density, g/cm³": 6.91, "the perfect crystal's density, g/cm³": 6.97, "swelling over the perfect crystal with as many sites, % by volume (unsure by 0.5 points or more)": 1.0, "the largest principal strain of any cell against the perfect crystal, at equal volumes, % (unsure by up to 2 points)": 1.3, "rms move of the atoms from their sites, Å": 0.11, "shortest and typical distance from an atom of the first element to the nearest of the second, Å": {"Ru–Ru": [2.56, 3.01], "Ru–Al": [2.36, 2.5], "Al–Al": [2.58, 2.69]}}, "the first cell": {"vectors, Å": [[12.292, -6.146, -0.004], [-6.143, -12.287, 0.013], [0.009, 0.01, -14.404]], "atoms, Å": [["Al", 4.64, -16.89, -7.1], ["Al", 4.6, -16.94, -9.94], ["Al", 4.65, -16.88, -4.36], ["Al", -1.38, -13.7, -7.27], ["Al", -1.55, -13.86, -9.99], ["Al", -1.54, -13.76, -4.31], ["Al", 1.55, -13.97, -9.93], ["Al", 1.52, -13.83, -4.4], ["Al", 3.19, -15.23, -0.02], ["Al", 3.13, -15.3, -2.87], ["Al", 3.05, -15.44, -11.7], ["Al", 4.63, -13.8, -7.17], ["Al", 4.63, -13.87, -9.95], ["Al", 4.67, -13.8, -4.39], ["Al", 6.16, -15.32, -0.02], ["Al", 6.19, -15.38, -2.79], ["Al", 6.15, -15.44, -11.61], ["Al", 7.68, -13.81, -7.19], ["Al", 7.66, -13.83, -9.98], ["Al", 7.7, -13.82, -4.4], ["Al", -4.6, -10.75, -7.15], ["Al", -4.65, -10.79, -9.91], ["Al", -4.58, -10.75, -4.39], ["Al", -3.05, -12.32, -14.39], ["Al", -3.1, -12.27, -2.75], ["Al", -3.16, -12.29, -11.57], ["Al", -1.54, -10.76, -7.18], ["Al", -1.6, -10.76, -9.97], ["Al", -1.56, -10.74, -4.38], ["Al", 0.03, -12.25, -2.73], ["Al", 0.06, -12.26, -11.49], ["Al", 1.45, -10.9, -7.16], ["Al", 1.55, -10.71, -4.42], ["Al", 1.61, -10.73, -13.06], ["Al", 3.15, -12.39, -0.08], ["Al", 3.08, -12.26, -2.83], ["Al", 3.05, -12.43, -11.52], ["Al", 4.6, -10.92, -7.13], ["Al", 4.54, -10.75, -10.04], ["Al", 4.63, -10.7, -4.43], ["Al", 6.14, -12.29, 0.0], ["Al", 6.18, -12.25, -2.79], ["Al", 6.13, -12.27, -11.6], ["Al", 7.8, -10.87, -7.15], ["Al", 7.76, -10.82, -10.07], ["Al", 7.69, -10.73, -4.43], ["Al", -3.08, -9.19, 0.0], ["Al", -3.09, -9.21, -2.77], ["Al", -3.1, -9.22, -11.6], ["Al", -1.54, -7.69, -7.18], ["Al", -1.56, -7.71, -9.96], ["Al", -1.54, -7.7, -4.38], ["Al", -0.11, -9.17, -0.05], ["Al", 0.0, -9.21, -2.79], ["Al", -0.1, -9.26, -11.56], ["Al", 1.37, -7.58, -7.14], ["Al", 1.44, -7.69, -10.06], ["Al", 1.55, -7.69, -4.42], ["Al", 3.18, -9.1, -0.08], ["Al", 3.07, -9.21, -2.77], ["Al", 3.2, -9.07, -11.71], ["Al", 2.94, -9.2, -8.53], ["Al", 4.64, -7.53, -7.13], ["Al", 4.73, -7.59, -10.05], ["Al", 4.58, -7.72, -4.44], ["Al", 6.15, -9.22, -0.02], ["Al", 6.17, -9.22, -2.76], ["Al", 6.16, -9.22, -11.7], ["Al", 6.3, -9.2, -8.58], ["Al", 7.8, -7.55, -7.11], ["Al", 7.8, -7.48, -10.07], ["Al", 7.69, -7.71, -4.41], ["Al", 9.23, -9.21, 0.0], ["Al", 9.22, -9.23, -2.78], ["Al", 9.22, -9.18, -11.62], ["Al", 10.76, -7.69, -7.15], ["Al", 10.78, -7.6, -9.96], ["Al", 10.8, -7.72, -4.39], ["Al", -3.06, -6.15, -14.4], ["Al", 9.21, -12.27, -2.79], ["Al", -3.05, -6.17, -11.64], ["Al", -1.55, -4.62, -7.19], ["Al", -1.57, -4.58, -9.99], ["Al", -1.54, -4.59, -4.39], ["Al", -0.02, -6.15, -14.4], ["Al", -0.02, -6.16, -2.77], ["Al", -0.03, -6.13, -11.61], ["Al", 1.43, -4.71, -7.24], ["Al", 1.53, -4.6, -9.97], ["Al", 1.5, -4.63, -4.35], ["Al", 3.06, -6.15, 0.0], ["Al", 3.06, -6.14, -2.78], ["Al", 3.04, -6.14, -11.61], ["Al", 4.69, -4.7, -7.24], ["Al", 4.6, -4.62, -9.98], ["Al", 4.62, -4.64, -4.34], ["Al", 6.06, -6.22, -0.01], ["Al", 6.15, -6.19, -2.87], ["Al", 6.27, -5.99, -11.67], ["Al", 7.68, -4.57, -7.17], ["Al", 7.69, -4.58, -4.46], ["Al", 7.7, -4.57, -1.44], ["Al", 9.32, -6.26, -0.03], ["Al", 9.28, -6.19, -2.88], ["Al", 9.27, -6.02, -11.75], ["Al", -0.01, -3.07, -14.4], ["Al", 0.01, -3.09, -2.75], ["Al", 0.0, -3.05, -11.59], ["Al", 1.45, -1.46, -7.21], ["Al", 1.46, -1.5, -9.95], ["Al", 1.51, -1.53, -4.34], ["Al", 3.08, -3.05, -14.38], ["Al", 3.06, -3.09, -2.7], ["Al", 3.04, -3.09, -11.62], ["Al", 3.1, -3.06, -5.83], ["Al", -0.13, -15.23, -14.37], ["Al", -0.04, -15.32, -2.84], ["Al", 6.22, -3.18, -11.62], ["Al", 0.01, -0.03, -0.02], ["Al", 6.16, -18.41, -2.77], ["Ru", 4.65, -16.88, -13.04], ["Ru", 4.57, -16.88, -1.55], ["Ru", -1.52, -13.81, -12.76], ["Ru", -1.52, -13.8, -1.51], ["Ru", 1.55, -13.84, -7.19], ["Ru", 1.51, -13.81, -12.93], ["Ru", 1.55, -13.86, -1.54], ["Ru", 3.09, -15.32, -5.64], ["Ru", 3.11, -15.38, -8.57], ["Ru", 4.61, -13.83, -12.83], ["Ru", 4.64, -13.81, -1.57], ["Ru", 6.17, -15.35, -5.65], ["Ru", 6.14, -15.36, -8.67], ["Ru", 7.66, -13.82, -12.86], ["Ru", 7.68, -13.81, -1.52], ["Ru", -4.59, -10.75, -12.94], ["Ru", -4.59, -10.75, -1.47], ["Ru", -3.06, -12.36, -5.66], ["Ru", -3.07, -12.31, -8.68], ["Ru", -1.54, -10.8, -12.88], ["Ru", -1.54, -10.76, -1.5], ["Ru", 0.01, -12.25, -14.3], ["Ru", -0.01, -12.29, -5.63], ["Ru", 0.08, -12.24, -8.82], ["Ru", 1.83, -10.49, -10.4], ["Ru", 1.55, -10.74, -1.44], ["Ru", 3.07, -12.29, -5.63], ["Ru", 3.04, -12.31, -8.7], ["Ru", 4.51, -10.78, -12.9], ["Ru", 4.61, -10.73, -1.52], ["Ru", 6.17, -12.28, -5.67], ["Ru", 6.13, -12.21, -8.75], ["Ru", 7.67, -10.75, -12.87], ["Ru", 7.68, -10.74, -1.48], ["Ru", -3.07, -9.22, -5.67], ["Ru", -3.1, -9.22, -8.68], ["Ru", -1.53, -7.71, -12.87], ["Ru", -1.55, -7.68, -1.53], ["Ru", -0.01, -9.23, -5.67], ["Ru", 0.04, -9.28, -8.69], ["Ru", 1.5, -7.76, -12.89], ["Ru", 1.54, -7.68, -1.51], ["Ru", 3.06, -9.21, -5.86], ["Ru", 4.65, -7.63, -12.88], ["Ru", 4.63, -7.66, -1.55], ["Ru", 6.16, -9.21, -5.85], ["Ru", 7.7, -7.65, -12.92], ["Ru", 7.69, -7.63, -1.55], ["Ru", 9.23, -9.22, -5.7], ["Ru", 9.12, -9.17, -8.75], ["Ru", 10.79, -7.66, -12.9], ["Ru", 10.77, -7.7, -1.53], ["Ru", -3.05, -6.15, -5.65], ["Ru", -3.07, -6.15, -8.71], ["Ru", -1.55, -4.59, -12.87], ["Ru", -1.54, -4.61, -1.51], ["Ru", -0.02, -6.13, -5.64], ["Ru", -0.03, -6.16, -8.75], ["Ru", 1.52, -4.62, -12.88], ["Ru", 1.53, -4.63, -1.48], ["Ru", 3.06, -6.08, -5.69], ["Ru", 3.06, -6.26, -8.74], ["Ru", 4.6, -4.61, -12.9], ["Ru", 4.67, -4.61, -1.55], ["Ru", 6.15, -6.13, -5.65], ["Ru", 6.19, -6.15, -8.7], ["Ru", 7.87, -4.62, -10.21], ["Ru", 7.7, -4.57, -13.26], ["Ru", 9.26, -6.13, -5.61], ["Ru", 9.24, -6.1, -8.56], ["Ru", 0.06, -3.09, -5.68], ["Ru", -0.03, -3.08, -8.68], ["Ru", 1.52, -1.54, -12.9], ["Ru", 1.55, -1.55, -1.5], ["Ru", 3.05, -3.09, -8.58], ["Ru", 6.06, -3.06, -5.65], ["Ru", 6.12, -3.11, -8.66], ["Ru", 6.12, -18.32, -11.43], ["Ru", 0.02, -0.01, -5.62], ["Ru", 6.12, -18.41, -8.55]]}, "run_times": ["relaxations with the learned potential PET-MAD, and not DFT, 4 runs (200 atoms): 22 to 29 s each on 4 vCPUs (AMD EPYC, Intel Xeon).", "PBEsol relaxation, in VASP, 4 runs (200 atoms): 386 to 2,077 s each on 32 vCPUs (AMD EPYC, Intel Xeon).", "r²SCAN single point with optical matrix elements, in VASP, 6 runs (200 atoms): 910 to 11,306 s each on 32 vCPUs (AMD EPYC).", "PBEsol single point with optical matrix elements, in VASP, 6 runs (200 atoms): 976 to 5,158 s each on 32 vCPUs (AMD EPYC).", "LDA single point with optical matrix elements, in VASP, 6 runs (200 atoms): 733 to 3,648 s each on 32 vCPUs (AMD EPYC)."]}